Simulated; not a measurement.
{"film": "ScSi", "face": "ScSi(010)", "precursor": "ScCl3", "co_reactants": ["SiH2Cl2"], "about": "A calculated cycle of thermal atomic layer deposition (ALD), in growth on one face of the film itself, so it says nothing of nucleation on another material. Its values are calculated, and use a measurement only where they say so. The precursor and the process may never have been tried, and volatility wasn't calculated. * marks an adsorbed species, (g) a gas and (s) a solid. Formulas show which atoms are joined, and no multiple bonds.", "caveat": "In rev-vdW-DF2's tests of this slab with Cl, CO and an adatom, a finer k-mesh than the energies' moved an energy of adsorption by up to 0.01 eV (0.6%), a wider cell (where the site was the same) by 0.007 eV (0.3%), and more held layers by 0.02 eV (1.1%), where the percentages are of those energies' mean size. Its low work function can bring the program's warning of density in the vacuum, but 7.5 Å more vacuum moved the energies of HN(CH₃)₂, CH₃ and Br by at most 0.001 eV (0.1% of their binding).", "series": ["Thermal ALD on ScSi(010) with SiH2Cl2, in which the metal's precursor changes", "Thermal ALD on ScSi(010) from ScCl3, in which the co-reactant changes", "Thermal ALD from ScCl3 and SiH2Cl2, in which the film or its face changes"], "conditions": "ScCl3 at 10 Pa for 2 s, then SiH2Cl2 at 100 Pa for 10 s, each followed by 5 s in vacuum. Single ScCl3 units are in equilibrium with larger molecules, which are taken to land as such units with no barrier.", "method": {"slab": "The slab was cut from the crystal at rev-vdW-DF2's lattice (a = 3.975, b = 9.870, c = 3.658 Å), and is 7.6 Å thick, with its lowest 50% of atoms held and Sc and Si outermost. In rev-vdW-DF2 it had the lowest surface energy of 26 endings of 9 low-index faces that aren't polar, each in its smallest cell, at chemical potentials midway between those of the film's equilibria with its two neighbouring solids.", "dft": "Plane-wave PAW DFT in our DFT code. Each adsorbed fragment and each step was calculated alone on a slab about 11 to 14 Å wide. Learned potentials proposed poses and paths, and rev-vdW-DF2 gave the structures and the adsorbates' harmonic vibrations. r²SCAN+rVV10, optB88-vdW and RPBE are single points on those. optB88-vdW is close kin to rev-vdW-DF2, so their agreement shows little. RPBE has no dispersion, and can leave a molecule unbound on those structures, which acts as a false barrier to its landing, so its kinetics means little for bulky precursors.", "network": "The steps were listed by rule: the loss of each ligand, the scissions of small fragments, chosen transfers of H and of ligands, and the ways to volatile products. A step outside that list may be faster. A metal complex or silane that any of our cycles doses is taken only in the pose in which it lands, even where a step makes it on the face. Some have a form that is lower by 0.2 to about 2 eV, so such a step can be far too slow.", "rates": "Harmonic transition-state theory, on the adsorbates' own modes less a saddle's lowest, with those under 50 cm⁻¹ raised to that, and ideal gases with their full entropy. There's no tunnelling, and equivalent paths count once. Diffusion and a molecule's landing in its adsorbed state are assumed to have no barrier. An atom joins or leaves a solid, with no barrier, as a bare adatom. On a flat face a lone one usually lies well above the solid, so the last ligand may leave more easily at a real step or island. A metal atom can also do so with one of the face's O, as at a kink, and in a further run with one halogen. Either can give etching, which may or may not be real. Where DFT's layers of a compound film's own elements, or of Al or Zn, gather into islands, atoms also pass straight between those and the solids, which can speed etching as well as growth, though a step's values are a lone adatom's. Other atoms first have to leave theirs.", "simulation": "Our own mean-field rate equations, with 15 sites a nm² and nothing fitted to measurements, ran from the clean face for up to 100 cycles. Residues can go on building up for thousands, so even a growth that isn't marked as still changing may later fall, or stop. By-products never return, one with a metal, Si or B but no C or H leaves no faster than its vapour pressure in that functional allows (where it isn't also a reactant, and the calculated solids and 100 Pa of O2 can make it up; RPBE's is often many powers of ten above the others', and can give false etching), and the face keeps its structure. In a cycle, residues stay on top and block the face, and a solid that their chemical potentials favour is only noted. The precursor was also run by itself, on the steps that all its cycles on this face share, and once more with its metal's carbides, nitrides, oxides and phosphides free to grow and one atomic layer of the film within reach. Any carbon of its own can also become graphite, with no barrier, in a third such run, and in no other. In those three its own O, and its N except on a nitride, are crowded as its other fragments are. No other solid has a surface of its own, so the model can miss the growth of an oxide that ends a real window. The cycles ended sooner only where they repeated exactly, or were very slow to integrate. Any others are marked as still changing if their deposit varied by over 5% plus 0.005 atoms a nm² in the last 30, unless they swing. A swing's mean can depend on the time steps. The metal and each calculated compound of the film's two elements can grow, with no barrier to nucleation or to mixing, though a bare metal atom reaches a compound only through its pure solid, and one atomic layer of the earlier film can react in each cycle, or in the whole of a reactant's run by itself. Many windows rest on that depth. Si or B that nothing takes up stays adsorbed, so its dose limits itself by assumption. Bare foreign adatoms that are under 1e-20 a site name no solid, unless the face also holds islands of them, or bare carbon chains.", "crowding": "A fragment's binding weakens as in DFT's layers of it, or of one with the same two or more atoms other than H, and steeply beyond the densest, which a small cell can make too sharp for a large ligand. Any other, and NH3, is raised by the layer's spreading pressure times its van der Waals footprint, and if it's volatile by at most its binding. Any attraction in DFT's layers is left out, unless single atoms gather into islands. A gas with a calculated vapour pressure counts as volatile above 1e-4 Pa, a sharp switch that can itself start or stop the growth. Only this cycle's own layers lend their curves, so another cycle on this face may crowd the same fragment differently. A molecule that may lie on top of the layer takes almost no room, so one that evaporates slowly can pile up past a layer. A metal complex's saddle is raised as its reactants are, and any other by the mean of its two sides. There are no hydrogen bonds between unlike species, so NH3 and H2O are hindered too much. In 5678 of our rev-vdW-DF2 calculations of a fragment or a saddle in a layer of another, made after this rule was chosen, the mean rise was 0.52 eV, and 0.80 eV by this rule, whose mean error was 0.50 eV (77% of the rises' mean size). 40% of those layers were of O, CO, Cl or F, and 75% on pure metals. A full layer can jam, since a step's products need their whole size in it, which can give a false lack of growth. Growth can be very sensitive to those sizes: making one residue 7% smaller cut one cycle's a hundredfold, and giving fragments that differ only in H their own sizes, in place of one, moved some onsets by over 200 K, in several functionals alike. The model also assumes that H crowds only H, that bare metal atoms crowd only each other, that a co-reactant's own O, N, halogen, Si, B, Al or Zn species crowd only each other (but for O beside a halide or oxide precursor), and that all the rest crowd each other. In DFT's layers those groups do crowd each other. The assumption stands in for a real layer's defects and for reactions on top of it, so the groups' amounts can add up to more than a real face holds. One further run has a single group."}, "checks_against_measurements": ["This model missed our pass mark against published processes (70% of each outcome right, and temperatures within 50 K, better than guessing their median and 75% in order). So did an earlier version, whose cases guided its changes. It ran at its own doses, on flat faces, and is fitted to no case, but wasn't built blind to any. Growth counted, self-limited or not, at any temperature that the paper tried, unless one foreign solid stayed favoured. The figures are rev-vdW-DF2's. Its new cases are too few for a pass. Of 6 processes that grew the metal, it grew it in 3, but all of those are just old cases with one more dose. In 6 that grew an oxide or a nitride, it grew no metal, but nothing else either. For 7 precursors, its temperatures of decomposition were a mean 219 K from the published ones (42% of the absolute temperature; +162 K with its sign), or 120 K (23%; +40 K) if their carbon can become graphite, against 85 K for guessing their median. Many of the published ones are only upper bounds, and one is disputed. On the old cases, which are no test of the changes, it grew the metal in 19 of the 24 that did (RPBE in 4, and rev-vdW-DF2 in 2 if every adsorbate crowds every other), and wrongly in 3 of the 11 that didn't. It was off by 78 K (16%; +58 K) in 18 lowest reported temperatures of growth, against 47 K for guessing, and by 267 K (50%; +255 K) in 8 of decomposition, or 126 K (24%; +37 K) with graphite, against 86 K. Temperatures outside 50 to 650 °C count as those ends, and without graphite 9 of the 15 precursors didn't decompose below 650 °C. Most of the processes that grew the metal burn the ligands of Ru, Rh or Ir, and none confirms the model's growth from a chloride, or of a silicide or an aluminide.", "The model also missed our pass mark on published processes for Co, Cu, Ni, Pt, W and four nitrides, with no silicide or aluminide among them. They were listed beforehand, but the model was then changed after runs on closely related cycles, and a few weren't calculated. In rev-vdW-DF2 it grew the metal in 13 of 15 that did (7 if every adsorbate crowds every other, and 4 in RPBE), though two of those were only a Cu precursor's own decomposition. The count stayed at 13 until more of nitrogen's steps were added, which made it 14, but that came after these results had been seen, so the gain is no test. It grew the metal in just 2 of 12 more that had been set aside as poorer tests. It grew a conducting nitride in 2 of 10 that did, and only from 450 °C. Of 28 that gave an oxide, another nitride or nothing, it wrongly grew the conductor in 11 (4 with that crowding), and nothing in 14. With O₂ or O₃ as the only co-reactant, all 12 processes of Co, Cu, Ni and W really gave oxides, but it gave the metal in 7. It was off by a mean 122 K (23% of the absolute temperature; +89 K with its sign) in 11 lowest reported temperatures of growth, most of all on the nitrides, against 79 K for guessing their median. In 11 temperatures of decomposition, many only bounds and none on Cu or Ni, it was off by 264 K (51%; +264 K), or 135 K (26%; +84 K) with graphite, against 66 K. Those figures count as 650 °C the 2 that didn't grow below that, and the 7 that didn't decompose (1 with graphite).", "Against the tabulated enthalpies of 26 whole reactions of 12 precursors (halides, carbonyls and RuO₄), for each molecule of precursor, the mean absolute error was 1.57 eV (47% of the mean size) in rev-vdW-DF2, 1.59 (47%) in r²SCAN+rVV10, 1.94 (57%) in optB88-vdW and 1.76 (52%) in RPBE. Every one was too far uphill in every method, so the methods' spread doesn't show this error. VASP repeated three of them in all but RPBE, and was a further 0.05 to 0.36 eV uphill (2% to 13% of the error). In rev-vdW-DF2, 93 differences between them of over 0.3 eV (5.1 on average) were 15% off, and 95% had the right sign. So rev-vdW-DF2 missed our pass mark (0.5 eV and 15%). For 3 that burn two precursors' ligands, the mean absolute error was 5.53 eV (8.9% of the mean size) in rev-vdW-DF2, 4.46 (7.1%) in r²SCAN+rVV10, 5.67 (9.1%) in optB88-vdW and 4.88 (7.8%) in RPBE. So rev-vdW-DF2 missed our pass mark (the same).", "Against 15 barriers of small molecules on Ru, Rh, Ir and NiAl, derived from measurements (three are those of functionals that match molecular beams, one of them RPBE), the mean absolute error was 0.41 eV (46% of the mean size) in rev-vdW-DF2, 0.50 (55%) in r²SCAN+rVV10, 0.35 (39%) in optB88-vdW and 0.16 (18%) in RPBE. On average rev-vdW-DF2 put the 7 from the gas 0.56 eV (77%) too low, the 5 splittings on the surface 0.29 eV (31%) too low and the 3 recombinations 0.28 eV (22%) too high. In rev-vdW-DF2, 29 differences between them of over 0.2 eV (0.87 on average) were 58% off, and 86% had the right sign. So rev-vdW-DF2 missed our pass mark (0.2 eV and 25%, with differences under 50% off and 85% right in sign). RPBE met it. Trends between faces are barely tested. No measured case had a halogen, a precursor or a large ligand, or was on Mo or a silicide.", "Against 9 binding energies of H, O and small molecules on Ru, Rh and Ir, derived from measurements, the mean absolute error was 0.33 eV (29% of the mean size) in rev-vdW-DF2, 0.49 (43%) in r²SCAN+rVV10, 0.33 (29%) in optB88-vdW and 0.29 (25%) in RPBE. In rev-vdW-DF2, all of them were too strong. RPBE's error is mostly that of NH₃ and two alkanes, which it binds too weakly or not at all. In rev-vdW-DF2, 7 differences between them of over 0.2 eV (0.61 on average) were 25% off, and 100% had the right sign. So rev-vdW-DF2 missed our pass mark (0.2 eV and 25%, with differences under 50% off and 85% right in sign). Trends between faces are barely tested. No measured case had a halogen, a precursor or a large ligand, or was on Mo or a compound."], "this_network": {"fragments": 24, "steps": {"with a saddle": 14, "with no saddle on their lowest proposed path": 6, "with an estimated top": 5, "dropped, since a fragment of theirs falls apart by itself": 4, "left out for want of a value": 3}, "layers": 6, "left_out": ["ScCl2* + H* → ScCl* + HCl*", "SiCl* + H* → HCl* + Si*", "SiHCl* → SiCl* + H*"]}, "how_steps_are_given": "Each functional's list is the reaction energy and the barrier (electronic, in eV), and log10 of the rate constant per second at 200, 300 and 400 °C. All are for the bare face, and count from reactants that lie apart, so crowding changes them. A rate is the constant times each reactant's coverage, and a landing's is for one site at its dose's pressure. The bonds and the prefactor are rev-vdW-DF2's, and the prefactor goes with the electronic barrier at 300 °C. The lists of fastest steps rank only scissions, chosen transfers and desorption, and not additions or most other reverse steps, which may be faster.", "cycle": {"simulation": "rev-vdW-DF2's at 400 °C", "outcome": "no growth of ScSi", "route": "A closed route for one unit of film, which doesn't run at any useful rate. It's pieced together from the commonest steps in any of that simulation's cycles, with a preference for taking up a co-reactant and for ordinary by-products.", "net": {"reaction": "1/2 [ScCl3]2(g) + 5/2 SiH2Cl2(g) → ScSi(s) + 3/2 SiHCl3(g) + 7/2 HCl(g)", "electronic energy, and free energy at 200, 300 and 400 °C with each gas at 1 bar, in eV": {"rev-vdW-DF2": [3.73, 2.67, 2.46, 2.25], "r²SCAN+rVV10": [3.98, 2.92, 2.71, 2.51], "optB88-vdW": [4.1, 3.03, 2.83, 2.62], "RPBE": [3.91, 2.85, 2.64, 2.44]}, "agreement": "The functionals agree on the sign at 300 °C, where they differ by up to 0.37 eV, or 14% of its mean size.", "by_other_methods": {"about": "Enthalpy at 298 K, partly from measurement. The gases and the solid's free atoms are in each method, in Gaussians, with rev-vdW-DF2's vibrations. The atoms condense by their elements' measured enthalpies of sublimation (CRC Handbook, 2000), and a compound forms from its elements in rev-vdW-DF2. It has no spin–orbit coupling, whose lowering of a heavy atom would put deposition further downhill. No rate or simulation uses it. Against the tabulated enthalpies of 12 reductions of gaseous halides and oxides by H₂, the mean absolute error was 0.46 eV (20% of the mean size) in ωB97M-V, 0.55 (23%) in ωB97M(2) and 0.35 (15%) in CCSD(T). So ωB97M-V missed our pass mark (0.5 eV and 15%). On the 26 reactions by which the slabs' methods were checked, the mean absolute error was 0.72 eV (21% of the mean size) in ωB97M-V, 0.85 (25%) in ωB97M(2) and 0.32 (9.4%) in CCSD(T). On the 3 that burn ligands, the mean absolute error was 1.68 eV (2.7% of the mean size) in ωB97M-V, 1.68 (2.7%) in ωB97M(2) and 0.32 (2.1%) in CCSD(T) (on the 1 that gave a value). No scored case had Rh or Ir.", "enthalpy_at_25_°C_eV": {"CCSD(T)": 3.72, "ωB97M-V": 3.54, "ωB97M(2)": 3.6}}}, "doses": [{"dose": "ScCl3", "sum": "1/2 [ScCl3]2(g) + Si* → ScSi(s) + 3 Cl*", "steps": [{"step": "[ScCl3]2(g) → 2 ScCl3*", "times": "1/2", "rev-vdW-DF2": [-5.98, 0.0, 3.7, 3.6, 3.6], "r²SCAN+rVV10": [-6.32, 0.0, 3.7, 3.6, 3.6], "optB88-vdW": [-6.2, 0.0, 3.7, 3.6, 3.6], "RPBE": [-4.17, 0.0, 3.7, 3.5, 2.4]}, {"step": "ScCl3* → ScCl2* + Cl*", "rev-vdW-DF2": [0.64, 0.79, 4.4, 5.9, 6.9], "r²SCAN+rVV10": [0.55, 0.75, 4.8, 6.2, 7.2], "optB88-vdW": [0.62, 0.76, 4.8, 6.2, 7.2], "RPBE": [0.51, 0.73, 5.1, 6.4, 7.4], "bonds_at_the_saddle": "Sc–Cl 3.71 Å", "log10_prefactor": 12.8}, {"step": "ScCl2* → ScCl* + Cl*", "note": "Its lowest proposed path had no saddle. Any further barrier is the height of a pose on that path over the lowest one.", "rev-vdW-DF2": [0.8, 0.93, 3.4, 5.2, 6.4], "r²SCAN+rVV10": [0.85, 0.99, 2.7, 4.6, 6.0], "optB88-vdW": [0.8, 0.93, 3.4, 5.2, 6.4], "RPBE": [0.77, 0.93, 3.3, 5.1, 6.4], "log10_prefactor": 13.3}, {"step": "ScCl* → Sc* + Cl*", "rev-vdW-DF2": [0.58, 0.74, 4.8, 6.1, 7.1], "r²SCAN+rVV10": [0.74, 0.84, 3.7, 5.3, 6.4], "optB88-vdW": [0.58, 0.74, 4.8, 6.2, 7.2], "RPBE": [0.58, 0.75, 4.7, 6.1, 7.1], "bonds_at_the_saddle": "Sc–Cl 3.53 Å", "log10_prefactor": 12.7}, {"step": "Sc* → Sc(s)", "reaction_energy_eV": {"rev-vdW-DF2": -1.38, "r²SCAN+rVV10": -1.45, "optB88-vdW": -1.35, "RPBE": -1.39}}, {"step": "Sc(s) + Si* → ScSi(s)", "reaction_energy_eV": {"rev-vdW-DF2": -1.31, "r²SCAN+rVV10": -1.31, "optB88-vdW": -1.24, "RPBE": -1.1}}]}, {"dose": "SiH2Cl2", "sum": "5/2 SiH2Cl2(g) + 3 Cl* → 3/2 SiHCl3(g) + 7/2 HCl(g) + Si*", "steps": [{"step": "SiH2Cl2(g) → SiH2Cl2*", "times": "5/2", "rev-vdW-DF2": [-2.33, 0.0, 4.9, 4.9, 4.8], "r²SCAN+rVV10": [-2.38, 0.0, 4.9, 4.9, 4.8], "optB88-vdW": [-2.46, 0.0, 4.9, 4.9, 4.8], "RPBE": [-1.57, 0.0, 4.9, 4.9, 4.8]}, {"step": "SiH2Cl2* → SiH2* + 2 Cl*, with no saddle by assumption", "times": "5/2", "note": "Many starts of SiH2Cl2* fell apart as they relaxed on the learned potential PET-MAD, so the simulation lets it split and rejoin with no saddle, beside any path that has one. DFT didn't test that.", "reaction_energy_eV": {"rev-vdW-DF2": -1.95, "r²SCAN+rVV10": -2.11, "optB88-vdW": -1.93, "RPBE": -1.91}}, {"step": "SiH2* → SiH* + H*", "times": "5/2", "rev-vdW-DF2": [-0.46, 0.2, 11.2, 11.6, 11.8], "r²SCAN+rVV10": [-0.52, 0.22, 11.0, 11.4, 11.7], "optB88-vdW": [-0.5, 0.22, 11.1, 11.5, 11.7], "RPBE": [-0.5, 0.22, 11.0, 11.4, 11.7], "bonds_at_the_saddle": "Si–H 2.05 Å", "log10_prefactor": 13.3}, {"step": "SiH* → Si* + H*", "rev-vdW-DF2": [-0.17, 0.4, 9.0, 9.7, 10.2], "r²SCAN+rVV10": [-0.24, 0.42, 8.8, 9.5, 10.1], "optB88-vdW": [-0.21, 0.41, 8.9, 9.6, 10.1], "RPBE": [-0.25, 0.41, 8.9, 9.6, 10.2], "bonds_at_the_saddle": "Si–H 2.40 Å", "log10_prefactor": 13.2}, {"step": "SiH* + 3 Cl* → SiHCl3(g)", "times": "3/2", "note": "No minimum was found for SiHCl3*, whose pieces stand for it.", "rev-vdW-DF2": [6.09, 6.09, -48.8, -37.5, -29.6], "r²SCAN+rVV10": [6.39, 6.39, -52.0, -40.2, -31.9], "optB88-vdW": [6.3, 6.3, -51.0, -39.3, -31.2], "RPBE": [5.23, 5.23, -39.6, -29.9, -23.2], "log10_prefactor": 16.0}, {"step": "Cl* + H* → HCl(g)", "times": "7/2", "note": "No minimum was found for HCl*, whose pieces stand for it.", "rev-vdW-DF2": [2.94, 2.94, -15.9, -10.5, -6.7], "r²SCAN+rVV10": [3.12, 3.12, -17.9, -12.1, -8.1], "optB88-vdW": [3.08, 3.08, -17.5, -11.8, -7.8], "RPBE": [2.57, 2.57, -12.0, -7.2, -3.9], "log10_prefactor": 15.3}]}]}, "competing_reactions": {"fastest_steps_of_each_reactant_and_ligand": {"ScCl3*": [{"step": "ScCl3* → ScCl2* + Cl*", "values": "as above"}, {"step": "ScCl3* + SiH3* → ScCl2* + SiH3Cl*", "note": "Its lowest proposed path had no saddle. Any further barrier is the height of a pose on that path over the lowest one.", "rev-vdW-DF2": [2.17, 2.39, -12.6, -8.1, -5.0], "r²SCAN+rVV10": [2.17, 2.45, -13.2, -8.6, -5.4], "optB88-vdW": [2.31, 2.47, -13.4, -8.8, -5.5], "RPBE": [2.1, 2.39, -12.5, -8.1, -4.9], "log10_prefactor": 12.9}, {"step": "ScCl3* + Si* → ScCl2* + SiCl*", "rev-vdW-DF2": [1.8, 2.54, -14.0, -9.3, -6.0], "r²SCAN+rVV10": [1.94, 2.84, -17.2, -12.0, -8.2], "optB88-vdW": [1.81, 2.59, -14.5, -9.7, -6.3], "RPBE": [1.83, 2.69, -15.6, -10.6, -7.1], "bonds_at_the_saddle": "Sc–Cl 4.10 Å, Cl–Si 2.54 Å", "log10_prefactor": 13.1}, {"step": "ScCl3* → ScCl3(g)", "rev-vdW-DF2": [3.99, 3.99, -24.1, -16.9, -11.8], "r²SCAN+rVV10": [4.23, 4.23, -26.6, -18.9, -13.6], "optB88-vdW": [4.13, 4.13, -25.5, -18.1, -12.8], "RPBE": [2.87, 2.87, -12.1, -7.0, -3.4], "log10_prefactor": 18.2}], "SiH2Cl2*": [{"step": "SiH2Cl2* → SiH2* + 2 Cl*, with no saddle by assumption", "values": "as above"}, {"step": "SiH2Cl2* → SiH2Cl* + Cl*", "note": "Its lowest proposed path had no saddle. Any further barrier is the height of a pose on that path over the lowest one.", "rev-vdW-DF2": [-0.84, 0.0, 13.0, 13.1, 13.1], "r²SCAN+rVV10": [-0.85, 0.0, 13.0, 13.1, 13.1], "optB88-vdW": [-0.85, 0.0, 13.0, 13.1, 13.1], "RPBE": [-0.76, 0.0, 13.0, 13.1, 13.1], "log10_prefactor": 13.1}, {"step": "SiH2Cl2* → SiH* + 2 Cl* + H*", "note": "Its top is the highest of several saddles. No minimum was found for SiHCl2*, whose pieces stand for it.", "rev-vdW-DF2": [-2.41, -4.4, -1.4, 0.7], "r²SCAN+rVV10": [-2.63, 1.72, -5.4, -2.2, 0.1], "optB88-vdW": [-2.43, 1.68, -4.9, -1.8, 0.4], "RPBE": [-2.41, -4.4, -1.4, 0.7], "bonds_at_the_saddle": "Si–H 1.49 Å", "log10_prefactor": 12.9}, {"step": "SiH2Cl2* → SiH2Cl2(g)", "rev-vdW-DF2": [2.33, 2.33, -8.4, -4.3, -1.3], "r²SCAN+rVV10": [2.38, 2.38, -8.9, -4.7, -1.7], "optB88-vdW": [2.46, 2.46, -9.8, -5.4, -2.3], "RPBE": [1.57, 1.57, -0.3, 2.5, 4.4], "log10_prefactor": 16.2}]}, "the_precursor_alone": {"about": "One dose and purge of the precursor on the clean face at 400 °C, in rev-vdW-DF2's simulation.", "gases_given_off_less_taken_up_per_nm2": {"[ScCl3]2(g)": -1.4, "ScCl3(g)": -0.012}, "left_on_each_nm2": {"ScCl3*": 2.7}, "one_of_its_routes": "[ScCl3]2(g) → 2 ScCl3*", "steps": [{"step": "[ScCl3]2(g) → 2 ScCl3*", "values": "as above"}]}, "by_thermodynamics": {"about": "Each reactant's most favourable overall reaction by itself or with the film, whatever its rate, among the calculated solids and this network's gases, by rev-vdW-DF2's free energy at 300 °C.", "ScCl3": {"reaction": "[ScCl3]2(g) → 2 ScCl3(s)", "electronic energy, and free energy at 200, 300 and 400 °C with each gas at 1 bar, in eV": {"rev-vdW-DF2": [-2.75, -1.5, -1.25, -1.01], "r²SCAN+rVV10": [-3.13, -1.87, -1.38], "optB88-vdW": [-3.13, -1.88, -1.39], "RPBE": [-0.75, 0.51, 0.75, 1.0]}}, "SiH2Cl2": {"reaction": "2/3 ScSi(s) + SiH2Cl2(g) → 2/3 ScCl3(s) + 5/3 Si(s) + H2(g)", "electronic energy, and free energy at 200, 300 and 400 °C with each gas at 1 bar, in eV": {"rev-vdW-DF2": [-1.97, -1.72, -1.66, -1.61], "r²SCAN+rVV10": [-2.1, -1.84, -1.78, -1.73], "optB88-vdW": [-2.21, -1.95, -1.89, -1.84], "RPBE": [-1.2, -0.94, -0.89, -0.84]}, "agreement": "The functionals agree on the sign at 300 °C, where they differ by up to 1.00 eV, or 64% of its mean size."}}, "decomposition_in_the_gas": {"method": "Single points in Gaussian bases in our DFT code, on PBE0-D3(BJ) structures, for the single steps that a search with the learned potential OrbMol-v2 found likeliest. Saddles have transition-state theory's rates, and bonds that break without one a ceiling, from rejoining at every collision. The rates are for 10 Pa of the vapour in 100 Pa of N2, and are forward ones alone, so less is lost where the products rejoin. Surfaces, chains and routes of several steps aren't counted, and can be far faster. Against 5 measured rates of silanes' and aluminium alkyls' eliminations at high pressure, the rates were off by a mean factor of 18.1 in ωB97M-V, 19.8 in PBE0-D3(BJ) and 86.0 in r²SCAN-D4. As free-energy barriers, in ωB97M-V, 8 differences between them of over 0.2 eV (0.68 on average) were 29% off, and 100% had the right sign. So ωB97M-V missed our pass mark (tenfold, with differences under 50% off and 85% right in sign). No transition metal's rate was checked, nor the slowing at low pressure. These rates aren't in the simulation.", "ScCl3": {"fastest_at_400_°C": "ScCl3 → ScCl2 + Cl", "doubts": ["Some of these results are doubtful; see the notes after them."], "log10 of the calculated channels' forward rate per second at 200, 300 and 400 °C": {"ωB97M-V": [-44.1, -33.1, -25.4], "PBE0-D3(BJ)": [-44.3, -33.2, -25.5], "r²SCAN-D4": [-45.4, -34.1, -26.3], "ωB97M(2)": [-45.1, -33.9, -26.1], "CCSD(T)": [-46.0, -34.6, -26.7]}, "notes_on_the_results": {"doubts": ["These are the rates of the route through single ScCl3 alone, and neither the vapour's rate nor a ceiling on it: at 300 °C it's mostly oligomers, which may decompose far faster by themselves.", "The splitting of Sc2Cl6 isn't counted as decomposition. In ωB97M-V, under 0.1% of the formula units in 10 Pa are single ScCl3 at 100 °C, and 5.1% at 400 °C. The total lacks their reactions with each other, and the oligomers' own channels."]}}, "SiH2Cl2": {"fastest_at_400_°C": "SiH2Cl2 → SiHCl + HCl", "log10 of the calculated channels' forward rate per second at 200, 300 and 400 °C": {"ωB97M-V": [-18.9, -13.3, -9.4], "PBE0-D3(BJ)": [-17.4, -12.1, -8.4], "r²SCAN-D4": [-18.2, -12.7, -8.9], "ωB97M(2)": [-19.7, -14.0, -10.0], "CCSD(T)": [-19.3, -13.6, -9.7]}}}}, "simulated_growth": {"about": "Simulated every 25 °C. Growth is the metal's atoms a nm² in the last cycle, and counts from 0.15. It's unlimited, as in chemical vapour deposition, if it's over 30 or if a dose of the precursor by itself still deposits over a quarter as much after 200 to 1,900 s of it, on the shared steps, which lack any traps or routes that this cycle's add. That deposit may then still be changing, by tenfold or more. What one reactant deposits otherwise is named at about that share, and etching is a net loss of the metal. Such rates assume an endless supply of gas. Self-limited growth needn't be saturated, since the cycle may clear the residues that stop a reactant by itself. A window is where growth is self-limited, the metal's share of the deposit is within 9 at.% of the film's, the precursor doesn't go on depositing with its residues, and no foreign solid is named. One is named only if it's favoured at the end of every dose (in unlimited growth, of the precursor's), among the elements and the incomplete set of compounds, nearly all binary, that were calculated. The face also has to hold over one atom a nm² of each of its foreign elements, even if only in whole ligands, so a solid may be favoured within a window too. Of several, the one that gains most for each of its atoms is named, though another may be more stable. All four functionals put every checked deposition from a halide, a carbonyl or RuO4 too far uphill, by about half of its enthalpy's mean size, so a lack of growth, or etching, may be false even where they agree.", "doubt": "In rev-vdW-DF2 ScCl3's dose is over 10,000 times its vapour pressure at 50 to 350 °C, so it would probably just condense there. The model doesn't let it, so any growth there may be false. Near or below the simulated amounts of Cl*, DFT's layers rebuild the face or react, so their saturation is unsure, and a real face may go on reacting.", "rev-vdW-DF2": {"outcomes": {"50 to 650 °C": "no growth of ScSi"}, "°C": [100, 150, 200, 250, 300, 350, 400], "Sc in a cycle": [0, 0, 0, 0, 0, 0, 0], "Si in a cycle": [0, 0, 0, 0, 0, 0, 0], "Sc from the precursor alone": [0, 0, 0, 0, 0, 0, 0], "at_400_°C_where_the_cycles_give_no_growth": {"left_on_each_nm2": {"Si*": 21, "Cl*": 6.9}}}, "r²SCAN+rVV10": {"outcomes": {"50 to 650 °C": "no growth of ScSi"}, "°C": [100, 150, 200, 250, 300, 350, 400], "Sc in a cycle": [0, 0, 0, 0, 0, 0, 0], "Si in a cycle": [0, 0, 0, 0, 0, 0, 0], "Sc from the precursor alone": [0, 0, 0, 0, 0, 0, 0], "at_400_°C_where_the_cycles_give_no_growth": {"left_on_each_nm2": {"Si*": 21, "Cl*": 6.9}}}, "optB88-vdW": {"outcomes": {"50 °C": "no growth of ScSi, with solid ScCl3 favoured", "75 to 650 °C": "no growth of ScSi"}, "°C": [100, 150, 200, 250, 300, 350, 400], "Sc in a cycle": [0, 0, 0, 0, 0, 0, 0], "Si in a cycle": [0, 0, 0, 0, 0, 0, 0], "Sc from the precursor alone": [0, 0, 0, 0, 0, 0, 0], "at_400_°C_where_the_cycles_give_no_growth": {"left_on_each_nm2": {"Si*": 20, "Cl*": 6.9}}}, "RPBE": {"outcomes": {"50 to 650 °C": "no growth of ScSi"}, "°C": [100, 150, 200, 250, 300, 350, 400], "Sc in a cycle": [0, 0, 0, 0, 0, 0, 0], "Si in a cycle": [0, 0, 0, 0, 0, 0, 0], "Sc from the precursor alone": [0, 0, 0, 0, 0, 0.012, 0.021], "at_400_°C_where_the_cycles_give_no_growth": {"left_on_each_nm2": {"Si*": 21, "Cl*": 4.3}}}, "rev-vdW-DF2, if every adsorbate crowds every other": {"50 to 75 °C": "no growth of ScSi, with solid ScCl3 favoured", "100 to 650 °C": "no growth of ScSi"}, "rev-vdW-DF2, if a metal atom can join or leave the film with one halogen, as at a kink": {"50 to 650 °C": "no growth of ScSi"}}, "one_simulated_cycle": {"about": "Cycle 100 of rev-vdW-DF2's simulation at 400 °C, on each nm². Only the largest amounts are given.", "doses": [{"dose": "ScCl3", "gases_given_off_less_taken_up": {"ScCl3(g)": 0.0053}, "left_after_its_purge": {"Si*": 21, "Cl*": 6.9}, "change_in_solids": {}}, {"dose": "SiH2Cl2", "gases_given_off_less_taken_up": {}, "left_after_its_purge": {"Si*": 21, "Cl*": 6.9}, "change_in_solids": {}}]}, "simulated_window_up_to_400_°C": {"rev-vdW-DF2": "none", "r²SCAN+rVV10": "none", "optB88-vdW": "none", "RPBE": "none", "agreement": "No functional has one.", "rev-vdW-DF2, if every adsorbate crowds every other": "none", "rev-vdW-DF2, if the steps whose tops weren't found have no barrier": "none", "rev-vdW-DF2, if a metal atom can join or leave the film with one halogen, as at a kink": "none"}}